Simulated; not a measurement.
{"formula": "Fe3Sn2Ge", "space_group": "P6/mmm", "property": "orbital make-up of the electronic states", "method": {"name": "r²SCAN, with Löwdin's projections of the states", "program": "our DFT code", "known_error": "In our tests on 61 crystals, our DFT code and VASP agreed within 0.05 eV on a centre and 1 point on a share nine times in ten, but another choice of orbitals often changes a share by 10 to 60% of itself, and typically moves a centre by 0.1 eV, or by 0.3 for an early metal's d and 0.7 for a metal's p."}, "notes": ["Our DFT code projects the states on free atoms' orbitals, made orthogonal by Löwdin's method, and our own script averages over energy, so counts and shares are approximate.", "A shell's centre is the mean energy of the middle 80% of its filled states, over all its element's atoms, and its marks are the means around their 10% and 90% points. Its count includes its share of the bonds, so a formally empty shell has one too.", "Energies are from the Fermi level, and states are counted down to −12 eV, or −17 for Sn 5s, Sn 5p, Ge 4s and Ge 4p. A shell may have gaps between its marks, so its centre is a mean and needn't be a level. Weight in a distant band can pull a mark far out, and the centre too.", "Densities of states are of both spins, and are converged to about 5%, except beside narrow peaks and in dips. Those at the Fermi level are averaged over about 0.1 eV, so beside a steep edge they take in its tail.", "The rest of the states lies in shells that aren't named, such as most elements' outer s, or in no orbital, as between the atoms. Most metals' empty p shells aren't projected on, so their neighbours' counts and shares take in part of that weight.", "These states are calculated without spin–orbit coupling, which would split Sn 5p.", "The remaining notes are on the crystal's structure and ground state.", "r²SCAN puts the magnetic metals Cr, Fe and Co too low in energy beside many of their compounds, so one that has been made can seem unstable, most of all where that element is among its competing phases. r²SCAN puts grey tin, the reference for Sn, about 0.1 eV per atom too far below white tin, the metal (against the real difference in Mehl et al., arXiv:2010.07168). So a metal's formation energy can be about 0.1 eV too high for each Sn atom, as our fit to measured intermetallics also finds, with a wide scatter. That changes its energy above the hull only where elemental Sn is a competing phase.", "r²SCAN can give a metal moments that are too large, or that the real one lacks, and can choose the wrong order."], "values": {"filled_shells": {"Fe 3d": {"electrons_per_atom": 6.8, "centre_eV": -2.87, "lower_mark_eV": -4.7, "upper_mark_eV": -0.9}, "Sn 5s": {"electrons_per_atom": 1.4, "centre_eV": -8.23, "lower_mark_eV": -10.9, "upper_mark_eV": -3.4}, "Sn 5p": {"electrons_per_atom": 2.8, "centre_eV": -4.01, "lower_mark_eV": -8.2, "upper_mark_eV": -1.3}, "Ge 4s": {"electrons_per_atom": 1.6, "centre_eV": -8.91, "lower_mark_eV": -10.6, "upper_mark_eV": -4.2}, "Ge 4p": {"electrons_per_atom": 2.9, "centre_eV": -3.46, "lower_mark_eV": -6.4, "upper_mark_eV": -1.0}}, "states_at_the_fermi_level_per_eV_per_atom": 0.45, "mean_states_per_eV_per_atom_in_ranges_from_the_fermi_level": {"−1.5 to 0 eV": 0.55, "−0.3 to 0 eV": 0.5, "0 to 0.3 eV": 0.48, "0 to 1.5 eV": 0.77}, "shares_at_the_fermi_level_percent": {"Fe 3d": 54, "Ge 4p": 20, "Sn 5p": 15, "Sn 5s": 6, "Ge 4s": 1, "the rest": 6}, "states_at_the_fermi_level_per_eV_per_atom_of_its_element": {"Fe 3d": 0.48, "Sn 5s": 0.075, "Sn 5p": 0.2, "Ge 4s": 0.022, "Ge 4p": 0.52}}, "structure": {"cell": {"a": 5.122, "c": 4.573}, "sites": [["Fe", "3f", 0.5, 0, 0], ["Sn", "2d", "1/3", "2/3", 0.5], ["Ge", "1a", 0, 0, 0]], "relaxed_in": "r²SCAN", "starting_structure": "a calculated one from the Open Quantum Materials Database"}, "ground_state": {"method": "r²SCAN", "program": "our DFT code", "energy_above_hull_meV_per_atom": 117, "magnetic_order": "ferromagnetic"}, "notes_on_the_results": {"notes": ["Within 1.5 eV of the Fermi level the density of states, per eV and atom and averaged over about 0.1 eV, is highest (1.37) at the upper end of that range. Within 1.5 eV of the Fermi level it is lowest (0.45) at the Fermi level."]}, "run_times": {"this_property": ["Our DFT code, r²SCAN single point with density of states (6 atoms, 8×8×8 k-mesh, 3,150-point k-mesh for the density of states, spin-polarised): 17 s on 16 vCPUs (AMD EPYC)."]}}